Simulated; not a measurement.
{"formula": "BiRuO5", "space_group": "P1", "property": "electric field gradients and quadrupole couplings", "method": {"name": "r²SCAN+rVV10", "program": "dft", "known_error": "In our tests on 74 crystals, none a known magnet or with a U, 83 quadrupole couplings lay typically 10% from the measured ones, but small ones can be far off, and in four salts with nearly degenerate d orbitals Fe's Mössbauer splittings were mostly 1.6 to 3 times too large."}, "notes": ["The gradients are for atoms at rest. Vzz is the tensor's principal value of largest size. A coupling is the size of eQVzz/h, for the isotope's tabulated quadrupole moment Q (Stone, IAEA, INDC(NDS)-0833, 2021, and for Bi arXiv:2503.19488). A site's number counts its element's sites in the structure's order. The gradients are calculated with harder PAW data than usual, which can change the gradients at elements other than Bi by about a tenth.", "Spin–orbit coupling is left out, which can move the gradients at and beside Bi. In our tests it moved some heavy elements' by next to nothing, and Bi's in Bi₂Se₃ by over half.", "The gradients are those of the magnetic state, whose order, uneven filling of the orbitals or slight distortion can give a site a gradient or an asymmetry that the structure's symmetry forbids. Where it makes a site's atoms differ, the largest is given. An NQR line leaves out the hyperfine field of that order, which would split it.", "The remaining notes are on the crystal's structure and ground state.", "The ground state's two gaps alone don't show whether spin–orbit coupling has inverted the bands.", "Without a U, the gap in r²SCAN+rVV10 of a compound with moments on an open d shell can be several times too narrow.", "The magnetic orders were compared without spin–orbit coupling, which is strong on Ru, and can change which is lowest.", "r²SCAN+rVV10 can choose the wrong magnetic order, or give one to a crystal that really has none."], "caution": "Some of these results are doubtful; see the notes after them.", "structure": {"cell": {"a": 5.632, "b": 5.713, "c": 8.092, "alpha": 111.01, "beta": 90.32, "gamma": 113}, "sites": [["Bi", "1a", 0, 0, 0], ["Bi", "1a", 0.4127, 0.7757, 0.6358], ["Ru", "1a", 0.4056, 0.6367, 0.0677], ["Ru", "1a", 0.7871, 0.3442, 0.5823], ["O", "1a", 0.0793, 0.3418, 0.5019], ["O", "1a", 0.0512, 0.743, 0.7529], ["O", "1a", 0.2399, 0.3286, 0.8787], ["O", "1a", 0.259, 0.4753, 0.215], ["O", "1a", 0.2801, 0.8886, 0.1281], ["O", "1a", 0.5765, 0.0014, 0.4353], ["O", "1a", 0.6277, 0.5061, 0.5052], ["O", "1a", 0.5832, 0.8164, 0.8846], ["O", "1a", 0.7112, 0.2635, 0.7703], ["O", "1a", 0.7385, 0.7283, 0.1396]], "relaxed_in": "r²SCAN+rVV10", "starting_structure": "a calculated one from the Alexandria database"}, "values": {"sites": {"Bi1": {"Vzz_1e21_V_per_m2": 28.5, "asymmetry": 0.99, "isotope": "209Bi", "quadrupole_coupling_size_MHz": 291, "highest_NQR_line_MHz": 44.4}, "Bi2": {"Vzz_1e21_V_per_m2": -27.1, "asymmetry": 0.98, "isotope": "209Bi", "quadrupole_coupling_size_MHz": 276, "highest_NQR_line_MHz": 42.3}, "Ru1": {"Vzz_1e21_V_per_m2": -9.11, "asymmetry": 0.82, "isotope": "101Ru", "quadrupole_coupling_size_MHz": 101, "highest_NQR_line_MHz": 27.6}, "Ru2": {"Vzz_1e21_V_per_m2": -11.6, "asymmetry": 0.39, "isotope": "101Ru", "quadrupole_coupling_size_MHz": 129, "highest_NQR_line_MHz": 37.7}, "O1": {"Vzz_1e21_V_per_m2": 7.71, "asymmetry": 0.36, "isotope": "17O", "quadrupole_coupling_size_MHz": 4.77, "highest_NQR_line_MHz": 1.4}, "O2": {"Vzz_1e21_V_per_m2": -8.99, "asymmetry": 0.52, "isotope": "17O", "quadrupole_coupling_size_MHz": 5.56, "highest_NQR_line_MHz": 1.59}, "O3": {"Vzz_1e21_V_per_m2": 6.65, "asymmetry": 0.46, "isotope": "17O", "quadrupole_coupling_size_MHz": 4.12, "highest_NQR_line_MHz": 1.19}, "O4": {"Vzz_1e21_V_per_m2": -5.79, "asymmetry": 0.35, "isotope": "17O", "quadrupole_coupling_size_MHz": 3.58, "highest_NQR_line_MHz": 1.05}, "O5": {"Vzz_1e21_V_per_m2": 9.81, "asymmetry": 0.58, "isotope": "17O", "quadrupole_coupling_size_MHz": 6.07, "highest_NQR_line_MHz": 1.72}, "O6": {"Vzz_1e21_V_per_m2": -5.71, "asymmetry": 0.68, "isotope": "17O", "quadrupole_coupling_size_MHz": 3.53, "highest_NQR_line_MHz": 0.986}, "O7": {"Vzz_1e21_V_per_m2": 9.37, "asymmetry": 0.72, "isotope": "17O", "quadrupole_coupling_size_MHz": 5.8, "highest_NQR_line_MHz": 1.61}, "O8": {"Vzz_1e21_V_per_m2": -9.41, "asymmetry": 0.48, "isotope": "17O", "quadrupole_coupling_size_MHz": 5.83, "highest_NQR_line_MHz": 1.68}, "O9": {"Vzz_1e21_V_per_m2": 6.24, "asymmetry": 0.43, "isotope": "17O", "quadrupole_coupling_size_MHz": 3.86, "highest_NQR_line_MHz": 1.12}, "O10": {"Vzz_1e21_V_per_m2": 7.44, "asymmetry": 0.52, "isotope": "17O", "quadrupole_coupling_size_MHz": 4.61, "highest_NQR_line_MHz": 1.32}}}, "ground_state": {"method": "r²SCAN+rVV10", "program": "dft", "energy_above_hull_meV_per_atom": 159, "magnetic_order": "antiferromagnetic"}, "notes_on_the_results": {"notes": ["By Löwdin's projections, Bi1's p orbital along the axis of Vzz holds 0.49 electrons, and the two across it 0.54 each on average; Bi2's p orbital along the axis of Vzz holds 0.56 electrons, and the two across it 0.50 each on average. These counts move charge from anions to cations, so they compare only between sites with like neighbours, and to about 0.03 electron. In our tests an imbalance of under 0.2 electron followed the gradient poorly.", "Where the asymmetry is near 1, Vzz's sign and axis say little.", "The remaining notes are on the crystal's structure and ground state.", "The crystal's relaxation moved far from the starting structure."]}, "run_times": {"this_property": ["r²SCAN+rVV10 single point with electric field gradients (28 atoms, 84 k-points, spin-polarised, 800 eV cutoff): 3.8 min on 16 vCPUs (AMD EPYC).", "r²SCAN+rVV10 single point (28 atoms, 84 k-points, spin-polarised): 2.5 min on 16 vCPUs (AMD EPYC).", "Together these used 1.7 vCPU-hours."]}}